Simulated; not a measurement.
{"formula": "BaSr2Ag3", "space_group": "P4/mmm", "property": "Bader charges", "method": {"name": "r²SCAN, with Bader's analysis of the density", "program": "our DFT code", "known_error": "In our tests on over 100 crystals, our DFT code's and VASP's mean charges of an element differed by 0.01 e in the median, and by about 0.3 e at most, in perchlorates, where our DFT code's match a calculation with all the electrons."}, "notes": ["Sites are numbered by element in the order of the structure's list, and are given only where an element's atoms differ by 0.05 e or more.", "A Bader charge is not an oxidation state: in a salt it's usually smaller, and in an alloy it also counts how the atoms share the space.", "Our own script averages the atoms' charges, and gives any maximum of the density on a bond between two like atoms of a non-metal or metalloid to those atoms.", "Electrons between the atoms, as in an electride, count as an atom's unless the density has a maximum there."], "structure": {"cell": {"a": 3.967, "c": 11.83}, "sites": [["Ba", "1a", 0, 0, 0], ["Sr", "2g", 0, 0, 0.338], ["Ag", "1d", 0.5, 0.5, 0.5], ["Ag", "2h", 0.5, 0.5, 0.1836]], "relaxed_in": "r²SCAN", "starting_structure": "a calculated one from the Alexandria database"}, "values": {"mean_charges_e": {"Ba": 1.11, "Sr": 1.29, "Ag": -1.23}, "charges_of_unlike_sites_e": {"Ag1": -1.27, "Ag2": -1.21}, "mean_basin_volumes_Å3": {"Ba": 30.0, "Sr": 21.5, "Ag": 37.7}}, "ground_state": {"method": "r²SCAN", "program": "our DFT code", "energy_above_hull_meV_per_atom": 55, "magnetic_order": "none"}, "run_times": {"this_property": ["Our DFT code, r²SCAN single point with Bader charges (6 atoms, 486 k-points): 16 s on 4 vCPUs (AMD EPYC)."]}}